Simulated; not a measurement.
{"material": "In on AlAs(001)", "family": "semiconductors under one contact", "design": {"semiconductor": "AlAs", "face": "(001)", "contact": "In"}, "name": "In on AlAs(001)", "semiconductor": "AlAs", "semiconductor_face": "(001)", "contact": "In", "contact_structure": "body-centred tetragonal", "contact_space_group": "I4/mmm", "spin": "none, so any magnetic order is left out", "terminating_element": null, "segregated_element": null, "method": "Periodic cells of alternating semiconductor and contact, each with two interfaces and its own orientation of the contact, which takes the strain. The learned potential PET-MAD chose each cell's endings and arrangement. Our DFT code then relaxed all but the semiconductor's middle in r²SCAN (PAW, 480 eV). A barrier joins r²SCAN's Fermi level to the bulk's HSE06 band edges through the electrostatic potential in that middle, with spin–orbit coupling in the valence edge. It and the interface energy are means of the cell's two interfaces. The interface energy is against the bulk semiconductor and the strained contact, whose strain energy is the learned potential's, at the chemical potentials given, which are in the middle of any range that is left free, and against the pure element for any added atoms. That with no reservoir has each cell at the potentials that favour it least, of those that the two crystals allow. A relaxation has settled once its forces are under 0.12 eV/Å and the next step promises under 0.03 eV, or once they are under 0.35 eV/Å and two steps have gained under 0.03 eV.", "check_against_measurements": {"summary": "The calculated electron barriers were compared with 84 published values, for cleanly laid metals and a few silicides on 16 semiconductors, and their difference between two semiconductors under one contact was 0.42 eV off (root mean square), or 0.38 eV without two partly finished cases. Diamond, SiC, GaN and ZnO were then set aside, as their barriers had been 0.6 to 1.2 eV off in separate checks of changing the contact, and on the other eleven it was 0.30 eV off, against 0.58 eV for predicting none, with barriers that were 0.16 eV too low on average, and nearly 0.4 eV on ZnS, ZnTe and CdTe. The difference between two contacts on one III–V crystal was worse than predicting none, and so was that between two nitrides or other such compounds on Si or Ge. On Ge, counting a later comparison, six of the seven contacts that were calculated under 0.35 eV measure 0.49 to 0.60. The ordered alloys, InAs, GaSb, AlSb, AlP, BP, BAs, BeTe, CdSe, the polar faces of CdS, compound contacts on any of these but Si and Ge, hole barriers, interface energies and the effect of changing the face are unchecked.", "properties": {"electron barrier": {"bar": "missed, with an error in a change of 0.42 eV, against a bar of 0.40 and 1.50 for predicting no change, once two partly finished cases are counted", "least_change_taken_as_resolved": "0.45 eV"}}, "failed": {"a barrier's change between two contacts on one III–V crystal": "an error in a change of 0.22 eV, against a bar of 0.40 and 0.17 for predicting no change", "a barrier's change between two nitrides or other such compounds on Si or Ge": "an error in a change of 0.36 eV, against a bar of 0.40 and 0.26 for predicting no change"}}, "notes": ["arsenic's chemical potential is against its layers as r²SCAN relaxed them, which lie much further apart than in grey arsenic", "every interface is clean and at 0 K; the search lets the outer 3 to 4 Å of each crystal mix, which for a reactive metal can take up most or all of the contact, as that may be only 11 Å thick", "the search is short and can miss the lowest arrangement, and the barriers have no image lowering or band bending", "the k-mesh is shifted to leave out the zone's centre, so states at a band's very edge aren't sampled; a negative barrier means that the Fermi level lies in the band, and its size is rough", "VASP supplied the band edges' small steps from the k-mesh to the true extrema, and the spin–orbit shift"], "caution": "Some of these results are doubtful; see the notes after them.", "electron_barrier_eV": 1.12, "hole_barrier_eV": 0.87, "hse06_band_gap_eV": 1.99, "interface_energy_J_per_m2": 0.39, "interface_energy_with_no_reservoir_J_per_m2": 0.72, "values_are": "means over the cells", "cells_without_a_result": 0, "barrier_standard_error_eV": 0.07, "barrier_standard_error_is": "from the 0.14 eV by which such a contact's cells usually scatter", "chemical_potentials_against_the_elements_eV": {"Al": -0.63, "As": -0.63, "In": 0.0}, "cells": [{"contact_face": "(101)", "contact_strains_percent": [2.7, -2.6], "area_angstrom2": 48.3, "formula": "Al24As27In32", "electron_barrier_eV": 1.09, "hole_barrier_eV": 0.91, "interface_energy_J_per_m2": 0.39, "k_mesh": [6, 4, 1], "largest_force_eV_per_angstrom": 0.046, "relaxation_settled": true, "thickest_mixed_layer_angstrom": 0.0, "contact_atoms": 32, "contact_atoms_over_3.6_angstrom_from_the_semiconductors": 26, "structure_from_the_learned_potential": {"lattice_angstrom": [[4.014, 4.014, 0.0], [-8.028, 4.014, 0.0], [-1.714, -1.045, 42.862]], "species": ["In", "In", "In", "In", "In", "In", "In", "In", "In", "In", "In", "As", "As", "As", "Al", "Al", "Al", "As", "As", "As", "Al", "Al", "Al", "As", "As", "As", "Al", "Al", "Al", "As", "As", "As", "Al", "Al", "Al", "As", "As", "As", "Al", "Al", "Al", "As", "As", "As", "Al", "Al", "Al", "As", "As", "As", "Al", "Al", "Al", "As", "As", "As", "Al", "Al", "Al", "As", "As", "As", "In", "In", "In", "In", "In", "In", "In", "In", "In", "In", "In", "In", "In", "In", "In", "In", "In", "In", "In", "In", "In"], "cartesian_positions_angstrom": [[-3.074, 2.571, -17.474], [-2.097, 5.71, -17.425], [-0.315, 0.059, -17.418], [-5.235, 5.092, -17.446], [0.317, 3.207, -17.312], [-6.104, 3.543, -15.046], [1.912, 4.804, -15.134], [-1.837, 3.938, -14.992], [-4.16, 8.018, -13.073], [-4.018, 4.005, -13.097], [0.172, 4.017, -12.937], [-4.046, 6.005, -11.394], [0.017, 1.967, -11.35], [0.004, 6.063, -11.341], [-2.028, 6.025, -9.969], [-2.004, 2.026, -9.938], [-6.013, 5.993, -9.932], [2.011, 4.012, -8.538], [-2.007, 4.029, -8.526], [-6.028, 3.996, -8.517], [-4.015, 4.01, -7.099], [0.005, 4.017, -7.106], [-0.007, 0.0, -7.096], [-4.015, 6.018, -5.681], [-0.001, 2.01, -5.683], [-4.011, 2.004, -5.681], [-2.007, 2.007, -4.257], [-2.007, 6.021, -4.257], [2.007, 2.007, -4.257], [-2.007, 4.014, -2.838], [-6.021, 4.014, -2.838], [2.007, 4.014, -2.838], [0.0, 0.0, -1.419], [0.0, 4.014, -1.419], [-4.014, 4.014, -1.419], [0.0, 2.007, 0.0], [-4.014, 2.007, 0.0], [-4.014, 6.021, 0.0], [-2.007, 6.021, 1.419], [2.007, 2.007, 1.419], [-2.007, 2.007, 1.419], [-6.021, 4.014, 2.838], [2.007, 4.014, 2.838], [-2.007, 4.014, 2.838], [0.0, 4.014, 4.257], [-4.014, 4.014, 4.257], [0.0, 0.0, 4.257], [-4.012, 2.004, 5.678], [-4.008, 6.022, 5.682], [-0.005, 2.007, 5.686], [2.009, 2.014, 7.096], [-1.999, 6.02, 7.1], [-2.015, 2.003, 7.106], [-6.006, 4.02, 8.518], [-2.022, 4.013, 8.529], [2.011, 4.01, 8.537], [-0.018, 4.007, 9.937], [-8.001, 4.008, 9.936], [-4.019, 4.042, 9.968], [-0.041, 6.017, 11.329], [0.051, 1.989, 11.358], [-4.009, 6.058, 11.401], [-2.011, 1.798, 12.922], [-1.996, 6.031, 13.085], [2.013, 2.139, 13.108], [-2.044, 3.836, 14.969], [-5.412, 4.075, 15.027], [1.111, 4.127, 15.118], [-1.222, 1.728, 17.288], [-3.071, 7.291, 17.401], [-3.705, 4.145, 17.495], [1.95, 2.37, 17.373], [-0.607, 5.115, 17.468], [-2.472, 5.754, 20.178], [-3.189, 2.513, 20.108], [3.11, 4.138, 20.06], [-5.713, 4.928, 20.098], [-0.038, 3.355, 19.992], [-2.008, 4.002, 22.826], [1.166, 4.875, 22.88], [-4.376, 6.552, 22.766], [-5.21, 3.327, 22.746], [0.395, 1.736, 22.735]]}, "structure_relaxed_in_r2scan": {"lattice_angstrom": [[4.014, 4.014, 0.0], [-8.028, 4.014, 0.0], [-1.402, -0.641, 43.096]], "species": ["In", "In", "In", "In", "In", "In", "In", "In", "In", "In", "In", "As", "As", "As", "Al", "Al", "Al", "As", "As", "As", "Al", "Al", "Al", "As", "As", "As", "Al", "Al", "Al", "As", "As", "As", "Al", "Al", "Al", "As", "As", "As", "Al", "Al", "Al", "As", "As", "As", "Al", "Al", "Al", "As", "As", "As", "Al", "Al", "Al", "As", "As", "As", "Al", "Al", "Al", "As", "As", "As", "In", "In", "In", "In", "In", "In", "In", "In", "In", "In", "In", "In", "In", "In", "In", "In", "In", "In", "In", "In", "In"], "cartesian_positions_angstrom": [[-3.176, 2.512, -17.397], [-2.213, 5.645, -17.526], [-0.354, 0.046, -17.366], [-5.368, 5.127, -17.558], [0.248, 3.245, -17.303], [-5.992, 3.39, -15.102], [2.039, 4.891, -15.04], [-1.908, 4.03, -14.997], [-3.998, 8.026, -13.061], [-4.038, 4.016, -13.023], [0.155, 4.048, -12.973], [-4.017, 6.034, -11.353], [0.049, 2.0, -11.353], [0.018, 6.052, -11.302], [-2.005, 6.029, -9.939], [-1.973, 2.029, -9.942], [-5.999, 6.025, -9.923], [2.023, 4.029, -8.52], [-1.996, 4.026, -8.514], [-6.018, 4.017, -8.509], [-4.006, 4.014, -7.096], [0.013, 4.026, -7.099], [0.006, 0.006, -7.09], [-4.012, 6.022, -5.677], [0.003, 2.017, -5.678], [-4.011, 2.012, -5.674], [-2.007, 2.007, -4.257], [-2.007, 6.021, -4.257], [2.007, 2.007, -4.257], [-2.007, 4.014, -2.838], [-6.021, 4.014, -2.838], [2.007, 4.014, -2.838], [0.0, 0.0, -1.419], [0.0, 4.014, -1.419], [-4.014, 4.014, -1.419], [0.0, 2.007, 0.0], [-4.014, 2.007, 0.0], [-4.014, 6.021, 0.0], [-2.007, 6.021, 1.419], [2.007, 2.007, 1.419], [-2.007, 2.007, 1.419], [-6.021, 4.014, 2.838], [2.007, 4.014, 2.838], [-2.007, 4.014, 2.838], [0.0, 4.014, 4.257], [-4.014, 4.014, 4.257], [0.0, 0.0, 4.257], [-4.028, 2.004, 5.67], [-4.023, 6.019, 5.672], [-0.018, 2.004, 5.675], [1.993, 2.005, 7.083], [-2.017, 6.018, 7.09], [-2.03, 1.998, 7.092], [-6.03, 4.015, 8.5], [-2.033, 4.007, 8.503], [1.981, 4.001, 8.508], [-0.036, 3.988, 9.925], [-8.041, 4.002, 9.907], [-4.031, 4.022, 9.932], [-0.044, 6.007, 11.286], [-0.013, 1.966, 11.336], [-4.042, 6.04, 11.342], [-2.059, 1.817, 12.958], [-2.022, 6.074, 13.007], [1.983, 2.024, 13.043], [-2.085, 3.911, 14.964], [-5.285, 4.021, 15.043], [1.069, 3.974, 15.037], [-1.139, 1.653, 17.201], [-3.061, 7.198, 17.419], [-3.634, 4.022, 17.615], [2.006, 2.277, 17.315], [-0.535, 5.056, 17.421], [-2.45, 5.849, 20.279], [-3.2, 2.555, 20.424], [3.06, 4.22, 20.131], [-5.678, 5.004, 20.124], [-0.112, 3.443, 20.0], [-1.905, 4.142, 22.959], [1.228, 4.985, 23.188], [-4.421, 6.613, 22.832], [-5.196, 3.406, 22.895], [0.437, 1.798, 22.707]]}}, {"contact_face": "(101)", "contact_strains_percent": [5.0, -4.8], "area_angstrom2": 48.3, "formula": "Al24As27In32", "electron_barrier_eV": 1.12, "hole_barrier_eV": 0.87, "interface_energy_J_per_m2": 0.38, "k_mesh": [6, 4, 1], "largest_force_eV_per_angstrom": 0.077, "relaxation_settled": true, "thickest_mixed_layer_angstrom": 0.0, "contact_atoms": 32, "contact_atoms_over_3.6_angstrom_from_the_semiconductors": 26, "structure_from_the_learned_potential": {"lattice_angstrom": [[4.014, 4.014, 0.0], [-8.028, 4.014, 0.0], [4.18, -2.252, 42.891]], "species": ["In", "In", "In", "In", "In", "In", "In", "In", "In", "In", "In", "As", "As", "As", "Al", "Al", "Al", "As", "As", "As", "Al", "Al", "Al", "As", "As", "As", "Al", "Al", "Al", "As", "As", "As", "Al", "Al", "Al", "As", "As", "As", "Al", "Al", "Al", "As", "As", "As", "Al", "Al", "Al", "As", "As", "As", "Al", "Al", "Al", "As", "As", "As", "Al", "Al", "Al", "As", "As", "As", "In", "In", "In", "In", "In", "In", "In", "In", "In", "In", "In", "In", "In", "In", "In", "In", "In", "In", "In", "In", "In"], "cartesian_positions_angstrom": [[-3.282, 2.691, -17.42], [-0.347, 0.122, -17.531], [-5.318, 5.204, -17.514], [-2.245, 5.757, -17.158], [0.202, 3.291, -17.305], [1.944, 4.786, -15.205], [-6.176, 3.843, -15.035], [-1.834, 3.8, -14.938], [-4.038, 4.004, -13.099], [3.791, 4.004, -13.033], [0.237, 3.998, -12.957], [-4.035, 5.995, -11.387], [0.012, 1.974, -11.337], [-4.008, 2.034, -11.36], [-2.014, 6.023, -9.971], [-2.01, 2.037, -9.94], [-6.012, 5.99, -9.932], [2.012, 4.015, -8.544], [-6.021, 3.994, -8.518], [-2.007, 4.033, -8.524], [0.008, 4.019, -7.106], [-4.012, 4.011, -7.095], [4.008, 4.014, -7.1], [-4.017, 6.021, -5.68], [-0.001, 2.011, -5.684], [-4.011, 2.004, -5.679], [-2.007, 2.007, -4.257], [-2.007, 6.021, -4.257], [2.007, 2.007, -4.257], [-2.007, 4.014, -2.838], [-6.021, 4.014, -2.838], [2.007, 4.014, -2.838], [0.0, 0.0, -1.419], [0.0, 4.014, -1.419], [-4.014, 4.014, -1.419], [0.0, 2.007, 0.0], [-4.014, 2.007, 0.0], [-4.014, 6.021, 0.0], [-2.007, 6.021, 1.419], [2.007, 2.007, 1.419], [-2.007, 2.007, 1.419], [-6.021, 4.014, 2.838], [2.007, 4.014, 2.838], [-2.007, 4.014, 2.838], [0.0, 4.014, 4.257], [-4.014, 4.014, 4.257], [0.0, 0.0, 4.257], [-4.012, 2.003, 5.679], [-4.016, 6.022, 5.68], [-0.004, 2.007, 5.684], [-6.022, 6.028, 7.101], [-2.011, 2.002, 7.105], [-2.005, 6.019, 7.094], [-5.999, 4.014, 8.516], [-2.025, 4.015, 8.524], [2.004, 4.013, 8.544], [-7.995, 4.008, 9.93], [-0.03, 4.018, 9.942], [-4.016, 4.021, 9.971], [-0.023, 6.016, 11.364], [0.031, 1.996, 11.34], [-3.988, 6.043, 11.382], [-1.989, 1.738, 12.965], [2.019, 2.225, 13.03], [-2.0, 6.047, 13.094], [-1.82, 3.844, 14.926], [-5.916, 4.171, 15.029], [1.193, 4.053, 15.205], [-1.437, 1.805, 17.316], [-3.381, 7.268, 17.399], [-3.826, 4.194, 17.128], [1.7, 2.293, 17.54], [-0.789, 5.271, 17.44], [-2.407, 6.219, 20.197], [-5.558, 5.28, 20.312], [3.161, 4.433, 20.059], [-0.05, 3.709, 19.95], [-3.212, 3.013, 19.904], [-2.298, 4.477, 22.771], [-1.494, 7.653, 22.996], [3.256, 2.882, 23.021], [0.112, 2.062, 22.638], [0.977, 5.284, 22.567]]}, "structure_relaxed_in_r2scan": {"lattice_angstrom": [[4.014, 4.014, 0.0], [-8.028, 4.014, 0.0], [4.235, -2.062, 43.055]], "species": ["In", "In", "In", "In", "In", "In", "In", "In", "In", "In", "In", "As", "As", "As", "Al", "Al", "Al", "As", "As", "As", "Al", "Al", "Al", "As", "As", "As", "Al", "Al", "Al", "As", "As", "As", "Al", "Al", "Al", "As", "As", "As", "Al", "Al", "Al", "As", "As", "As", "Al", "Al", "Al", "As", "As", "As", "Al", "Al", "Al", "As", "As", "As", "Al", "Al", "Al", "As", "As", "As", "In", "In", "In", "In", "In", "In", "In", "In", "In", "In", "In", "In", "In", "In", "In", "In", "In", "In", "In", "In", "In"], "cartesian_positions_angstrom": [[-3.284, 2.654, -17.47], [-0.341, 0.136, -17.495], [-5.333, 5.222, -17.596], [-2.251, 5.749, -17.235], [0.228, 3.306, -17.314], [1.976, 4.74, -15.125], [-6.104, 3.827, -15.086], [-1.904, 3.782, -14.987], [-4.031, 4.011, -13.043], [3.907, 4.02, -13.026], [0.12, 4.031, -12.966], [-4.035, 6.017, -11.356], [0.02, 1.999, -11.326], [-4.015, 2.037, -11.316], [-2.02, 6.028, -9.944], [-2.001, 2.031, -9.932], [-6.014, 6.012, -9.92], [2.011, 4.023, -8.523], [-6.022, 4.007, -8.506], [-2.008, 4.029, -8.512], [0.004, 4.022, -7.1], [-4.013, 4.016, -7.092], [4.011, 4.018, -7.093], [-4.015, 6.024, -5.675], [-0.001, 2.013, -5.679], [-4.012, 2.01, -5.675], [-2.007, 2.007, -4.257], [-2.007, 6.021, -4.257], [2.007, 2.007, -4.257], [-2.007, 4.014, -2.838], [-6.021, 4.014, -2.838], [2.007, 4.014, -2.838], [0.0, 0.0, -1.419], [0.0, 4.014, -1.419], [-4.014, 4.014, -1.419], [0.0, 2.007, 0.0], [-4.014, 2.007, 0.0], [-4.014, 6.021, 0.0], [-2.007, 6.021, 1.419], [2.007, 2.007, 1.419], [-2.007, 2.007, 1.419], [-6.021, 4.014, 2.838], [2.007, 4.014, 2.838], [-2.007, 4.014, 2.838], [0.0, 4.014, 4.257], [-4.014, 4.014, 4.257], [0.0, 0.0, 4.257], [-4.01, 2.004, 5.672], [-4.011, 6.021, 5.672], [-0.001, 2.007, 5.678], [-6.017, 6.024, 7.09], [-2.009, 1.998, 7.097], [-2.002, 6.017, 7.086], [-6.001, 4.012, 8.495], [-2.016, 4.011, 8.503], [2.01, 4.007, 8.521], [-7.997, 4.006, 9.911], [-0.019, 4.007, 9.92], [-4.012, 4.016, 9.937], [-0.01, 6.011, 11.315], [0.036, 1.988, 11.316], [-3.986, 6.034, 11.34], [-1.991, 1.762, 12.944], [2.035, 2.181, 13.009], [-1.987, 6.001, 13.038], [-1.796, 3.825, 14.953], [-5.867, 4.102, 15.015], [1.213, 4.017, 15.174], [-1.442, 1.783, 17.32], [-3.456, 7.28, 17.377], [-3.783, 4.26, 17.124], [1.677, 2.206, 17.515], [-0.745, 5.371, 17.413], [-2.365, 6.238, 20.202], [-5.536, 5.287, 20.376], [3.174, 4.394, 20.135], [-0.018, 3.668, 19.929], [-3.207, 3.025, 19.932], [-2.368, 4.489, 22.788], [-1.518, 7.646, 23.098], [3.221, 2.894, 23.114], [0.08, 2.068, 22.676], [0.886, 5.311, 22.602]]}}, {"contact_face": "(211)", "contact_strains_percent": [2.6, -0.2], "area_angstrom2": 96.7, "formula": "Al48As54In49", "electron_barrier_eV": 1.19, "hole_barrier_eV": 0.8, "interface_energy_J_per_m2": 0.4, "k_mesh": [4, 2, 1], "largest_force_eV_per_angstrom": 0.055, "relaxation_settled": true, "thickest_mixed_layer_angstrom": 0.0, "contact_atoms": 49, "contact_atoms_over_3.6_angstrom_from_the_semiconductors": 37, "structure_from_the_learned_potential": {"lattice_angstrom": [[-8.028, 0.0, 0.0], [-4.014, -12.041, 0.0], [-4.197, -6.163, 38.442]], "species": ["In", "In", "In", "In", "In", "In", "In", "In", "In", "In", "In", "In", "In", "In", "In", "As", "As", "As", "As", "As", "As", "Al", "Al", "Al", "Al", "Al", "Al", "As", "As", "As", "As", "As", "As", "Al", "Al", "Al", "Al", "Al", "Al", "As", "As", "As", "As", "As", "As", "Al", "Al", "Al", "Al", "Al", "Al", "As", "As", "As", "As", "As", "As", "Al", "Al", "Al", "Al", "Al", "Al", "As", "As", "As", "As", "As", "As", "Al", "Al", "Al", "Al", "Al", "Al", "As", "As", "As", "As", "As", "As", "Al", "Al", "Al", "Al", "Al", "Al", "As", "As", "As", "As", "As", "As", "Al", "Al", "Al", "Al", "Al", "Al", "As", "As", "As", "As", "As", "As", "Al", "Al", "Al", "Al", "Al", "Al", "As", "As", "As", "As", "As", "As", "In", "In", "In", "In", "In", "In", "In", "In", "In", "In", "In", "In", "In", "In", "In", "In", "In", "In", "In", "In", "In", "In", "In", "In", "In", "In", "In", "In", "In", "In", "In", "In", "In", "In"], "cartesian_positions_angstrom": [[-7.607, -2.436, -15.835], [-8.251, -9.952, -15.778], [-4.617, -5.6, -15.963], [-1.807, -0.276, -15.64], [-11.512, -9.816, -15.502], [-9.949, -7.07, -15.411], [-6.058, -7.938, -14.709], [-2.085, -4.031, -14.71], [-5.928, -0.269, -14.651], [-0.357, 0.014, -12.95], [-3.516, -0.025, -13.008], [-7.553, -3.987, -13.091], [-4.588, -4.018, -13.082], [-8.418, -8.027, -12.961], [-3.649, -8.042, -12.944], [-8.033, -2.048, -11.359], [-8.04, -10.064, -11.355], [-8.01, -5.974, -11.383], [-4.017, -2.045, -11.383], [-4.011, -5.974, -11.379], [-4.016, -10.036, -11.286], [-6.019, -1.962, -9.965], [-1.997, -5.958, -9.975], [-2.017, -2.073, -9.963], [-10.024, -10.091, -9.915], [-6.046, -9.987, -9.925], [-6.014, -6.052, -9.959], [-10.024, -8.013, -8.574], [-6.014, -4.008, -8.563], [-2.022, -0.015, -8.567], [-2.006, -4.019, -8.49], [-6.02, -0.018, -8.481], [-6.027, -8.012, -8.493], [-4.03, -4.016, -7.1], [-3.992, -8.025, -7.112], [-8.005, -4.01, -7.104], [-3.997, -0.007, -7.094], [-4.042, -12.046, -7.106], [-8.047, -8.018, -7.098], [-8.027, -6.015, -5.678], [-8.029, -2.006, -5.679], [-4.013, -6.025, -5.681], [-4.013, -2.013, -5.676], [-8.028, -10.033, -5.682], [-4.014, -10.035, -5.688], [-6.021, -10.034, -4.257], [-6.021, -6.021, -4.257], [-10.034, -10.034, -4.257], [-2.007, -6.021, -4.257], [-2.007, -2.007, -4.257], [-6.021, -2.007, -4.257], [-6.021, -8.028, -2.838], [-6.021, -4.014, -2.838], [-10.034, -8.028, -2.838], [-2.007, -4.014, -2.838], [-2.007, 0.0, -2.838], [-6.021, 0.0, -2.838], [-4.014, -12.041, -1.419], [-4.014, -8.028, -1.419], [-8.028, -12.041, -1.419], [-8.028, -8.028, -1.419], [-8.028, -4.014, -1.419], [-4.014, -4.014, -1.419], [-4.014, -10.034, 0.0], [-4.014, -6.021, 0.0], [-8.028, -10.034, 0.0], [-8.028, -6.021, 0.0], [-8.028, -2.007, 0.0], [-4.014, -2.007, 0.0], [-6.021, -2.007, 1.419], [-10.034, -10.034, 1.419], [-2.007, -2.007, 1.419], [-6.021, -10.034, 1.419], [-6.021, -6.021, 1.419], [-2.007, -6.021, 1.419], [-10.034, -12.041, 2.838], [-10.034, -8.028, 2.838], [-6.021, -12.041, 2.838], [-6.021, -8.028, 2.838], [-6.021, -4.014, 2.838], [-2.007, -4.014, 2.838], [-4.014, -4.014, 4.257], [-8.028, -12.041, 4.257], [-8.028, -4.014, 4.257], [-4.014, -12.041, 4.257], [-4.014, -8.028, 4.257], [-8.028, -8.028, 4.257], [-4.012, -2.006, 5.678], [-8.025, -10.032, 5.686], [-8.026, -2.008, 5.678], [-4.02, -10.032, 5.682], [-4.02, -6.023, 5.679], [-8.021, -6.024, 5.683], [-10.037, -6.042, 7.093], [-10.039, -10.016, 7.098], [-2.005, -1.982, 7.097], [-6.02, -2.026, 7.098], [-6.021, -10.045, 7.116], [-6.019, -6.009, 7.112], [-2.0, -4.015, 8.474], [-10.045, -12.042, 8.484], [-6.022, -8.024, 8.528], [-10.044, -8.026, 8.561], [-6.016, -12.042, 8.566], [-6.006, -4.014, 8.561], [-8.082, -12.036, 9.928], [-3.948, -4.021, 9.942], [-8.068, -4.009, 9.927], [-11.992, -12.035, 9.96], [-8.008, -8.02, 9.963], [-4.046, -8.027, 9.98], [-4.015, -2.01, 11.339], [-8.045, -2.016, 11.34], [-8.047, -10.039, 11.337], [-3.975, -6.012, 11.377], [-8.032, -5.996, 11.353], [-4.034, -10.033, 11.401], [-6.031, -2.444, 12.958], [-6.078, -10.56, 13.006], [-2.019, -1.463, 12.963], [-6.009, -5.628, 12.999], [-1.982, -6.173, 13.081], [-10.033, -9.947, 13.04], [-5.941, -0.179, 14.803], [-6.07, -8.069, 14.602], [-2.294, -3.797, 14.812], [-9.262, -8.127, 15.206], [-6.294, -3.932, 15.606], [-8.588, -1.359, 15.668], [-3.91, -6.217, 15.913], [-7.384, -10.822, 15.851], [-7.148, -6.658, 17.041], [-10.468, -11.204, 17.544], [-9.042, -4.252, 17.455], [-4.727, -9.276, 17.024], [-3.992, -1.882, 16.498], [-7.675, -9.516, 18.724], [-6.974, -2.213, 18.45], [-10.16, -7.735, 18.086], [-5.589, -12.18, 18.242], [-4.273, -4.409, 18.406], [-4.352, -0.774, 19.543], [-7.695, -5.855, 19.966], [-10.39, -10.105, 20.374], [-2.013, -2.815, 20.141], [-5.096, -7.525, 19.579], [-5.826, -3.619, 20.975], [-8.278, -8.426, 21.969], [-7.635, -0.868, 21.217], [-2.625, -6.013, 20.686], [-5.592, -10.466, 20.782]]}, "structure_relaxed_in_r2scan": {"lattice_angstrom": [[-8.028, 0.0, 0.0], [-4.014, -12.041, 0.0], [-4.168, -6.291, 38.555]], "species": ["In", "In", "In", "In", "In", "In", "In", "In", "In", "In", "In", "In", "In", "In", "In", "As", "As", "As", "As", "As", "As", "Al", "Al", "Al", "Al", "Al", "Al", "As", "As", "As", "As", "As", "As", "Al", "Al", "Al", "Al", "Al", "Al", "As", "As", "As", "As", "As", "As", "Al", "Al", "Al", "Al", "Al", "Al", "As", "As", "As", "As", "As", "As", "Al", "Al", "Al", "Al", "Al", "Al", "As", "As", "As", "As", "As", "As", "Al", "Al", "Al", "Al", "Al", "Al", "As", "As", "As", "As", "As", "As", "Al", "Al", "Al", "Al", "Al", "Al", "As", "As", "As", "As", "As", "As", "Al", "Al", "Al", "Al", "Al", "Al", "As", "As", "As", "As", "As", "As", "Al", "Al", "Al", "Al", "Al", "Al", "As", "As", "As", "As", "As", "As", "In", "In", "In", "In", "In", "In", "In", "In", "In", "In", "In", "In", "In", "In", "In", "In", "In", "In", "In", "In", "In", "In", "In", "In", "In", "In", "In", "In", "In", "In", "In", "In", "In", "In"], "cartesian_positions_angstrom": [[-7.704, -2.274, -15.914], [-8.239, -9.94, -15.777], [-4.593, -5.586, -16.016], [-1.891, -0.194, -15.545], [-11.534, -9.885, -15.629], [-9.997, -7.168, -15.29], [-6.039, -7.899, -14.819], [-2.043, -4.136, -14.788], [-5.892, -0.252, -14.741], [-0.3, -0.008, -12.956], [-3.58, -0.034, -12.957], [-7.566, -3.972, -13.155], [-4.581, -4.031, -13.139], [-8.302, -8.028, -12.942], [-3.766, -8.04, -12.925], [-8.029, -2.063, -11.362], [-8.031, -10.06, -11.328], [-8.008, -5.942, -11.392], [-4.005, -2.089, -11.388], [-4.007, -5.956, -11.378], [-4.012, -10.051, -11.291], [-6.013, -1.974, -9.968], [-1.991, -5.962, -9.978], [-2.007, -2.076, -9.961], [-10.026, -10.079, -9.905], [-6.032, -9.995, -9.906], [-6.012, -6.049, -9.964], [-10.025, -8.006, -8.563], [-6.013, -4.012, -8.554], [-2.015, -0.024, -8.557], [-2.001, -4.023, -8.485], [-6.018, -0.02, -8.486], [-6.021, -8.009, -8.49], [-4.026, -4.017, -7.1], [-3.992, -8.021, -7.106], [-8.003, -4.015, -7.101], [-3.997, -0.009, -7.094], [-4.034, -12.051, -7.103], [-8.042, -8.019, -7.098], [-8.026, -6.018, -5.675], [-8.028, -2.01, -5.677], [-4.013, -6.022, -5.677], [-4.013, -2.012, -5.675], [-8.028, -10.034, -5.683], [-4.013, -10.035, -5.688], [-6.021, -10.034, -4.257], [-6.021, -6.021, -4.257], [-10.034, -10.034, -4.257], [-2.007, -6.021, -4.257], [-2.007, -2.007, -4.257], [-6.021, -2.007, -4.257], [-6.021, -8.028, -2.838], [-6.021, -4.014, -2.838], [-10.034, -8.028, -2.838], [-2.007, -4.014, -2.838], [-2.007, 0.0, -2.838], [-6.021, 0.0, -2.838], [-4.014, -12.041, -1.419], [-4.014, -8.028, -1.419], [-8.028, -12.041, -1.419], [-8.028, -8.028, -1.419], [-8.028, -4.014, -1.419], [-4.014, -4.014, -1.419], [-4.014, -10.034, 0.0], [-4.014, -6.021, 0.0], [-8.028, -10.034, 0.0], [-8.028, -6.021, 0.0], [-8.028, -2.007, 0.0], [-4.014, -2.007, 0.0], [-6.021, -2.007, 1.419], [-10.034, -10.034, 1.419], [-2.007, -2.007, 1.419], [-6.021, -10.034, 1.419], [-6.021, -6.021, 1.419], [-2.007, -6.021, 1.419], [-10.034, -12.041, 2.838], [-10.034, -8.028, 2.838], [-6.021, -12.041, 2.838], [-6.021, -8.028, 2.838], [-6.021, -4.014, 2.838], [-2.007, -4.014, 2.838], [-4.014, -4.014, 4.257], [-8.028, -12.041, 4.257], [-8.028, -4.014, 4.257], [-4.014, -12.041, 4.257], [-4.014, -8.028, 4.257], [-8.028, -8.028, 4.257], [-4.014, -2.004, 5.671], [-8.027, -10.031, 5.681], [-8.028, -2.007, 5.67], [-4.022, -10.031, 5.681], [-4.017, -6.022, 5.677], [-8.026, -6.022, 5.681], [-10.039, -6.032, 7.095], [-10.039, -10.013, 7.096], [-2.007, -1.981, 7.086], [-6.022, -2.017, 7.085], [-6.026, -10.037, 7.113], [-6.019, -6.005, 7.105], [-2.01, -4.001, 8.469], [-10.052, -12.04, 8.474], [-6.027, -8.015, 8.52], [-10.048, -8.022, 8.551], [-6.028, -12.041, 8.546], [-6.01, -4.001, 8.538], [-8.086, -12.041, 9.921], [-3.967, -4.003, 9.934], [-8.064, -3.993, 9.908], [-12.01, -12.033, 9.943], [-8.018, -8.009, 9.958], [-4.047, -8.018, 9.969], [-4.028, -2.002, 11.356], [-8.058, -2.008, 11.331], [-8.043, -10.039, 11.314], [-3.984, -5.995, 11.35], [-8.034, -5.971, 11.336], [-4.069, -10.032, 11.376], [-6.057, -2.311, 12.99], [-6.086, -10.6, 12.996], [-2.021, -1.511, 12.986], [-6.007, -5.65, 12.981], [-1.994, -5.976, 13.053], [-10.051, -10.006, 12.981], [-5.938, -0.076, 14.929], [-6.156, -8.093, 14.539], [-2.368, -3.788, 14.956], [-9.323, -8.067, 15.048], [-6.104, -3.948, 15.535], [-8.63, -1.271, 15.663], [-4.004, -6.273, 15.96], [-7.34, -10.773, 15.875], [-7.3, -6.854, 17.043], [-10.6, -11.297, 17.701], [-8.794, -4.258, 17.418], [-4.713, -9.248, 16.972], [-4.035, -1.79, 16.642], [-7.738, -9.539, 18.77], [-6.973, -2.252, 18.524], [-10.187, -7.806, 18.045], [-5.633, -12.21, 18.297], [-4.133, -4.437, 18.528], [-4.351, -0.864, 19.613], [-7.544, -5.906, 20.024], [-10.365, -10.2, 20.523], [-1.983, -2.86, 20.3], [-4.935, -7.531, 19.578], [-5.862, -3.597, 21.095], [-8.127, -8.585, 21.92], [-7.755, -0.862, 21.31], [-2.427, -6.078, 20.731], [-5.566, -10.376, 20.778]]}}, {"contact_face": "(101)", "contact_strains_percent": [6.5, -2.1], "area_angstrom2": 80.6, "formula": "Al40As46In45", "electron_barrier_eV": 1.09, "hole_barrier_eV": 0.9, "interface_energy_J_per_m2": 0.4, "k_mesh": [4, 4, 1], "largest_force_eV_per_angstrom": 0.044, "relaxation_settled": true, "thickest_mixed_layer_angstrom": 1.6, "contact_atoms": 45, "contact_atoms_over_3.6_angstrom_from_the_semiconductors": 32, "structure_from_the_learned_potential": {"lattice_angstrom": [[4.014, 8.028, 0.0], [-8.028, 4.014, 0.0], [0.187, -1.414, 40.132]], "species": ["In", "In", "In", "In", "In", "In", "In", "In", "In", "In", "In", "In", "In", "As", "As", "As", "As", "As", "Al", "Al", "Al", "Al", "Al", "As", "As", "As", "As", "As", "Al", "Al", "Al", "Al", "Al", "As", "As", "As", "As", "As", "Al", "Al", "Al", "Al", "Al", "As", "As", "As", "As", "As", "Al", "Al", "Al", "Al", "Al", "As", "As", "As", "As", "As", "Al", "Al", "Al", "Al", "Al", "As", "As", "As", "As", "As", "Al", "Al", "Al", "Al", "Al", "As", "As", "As", "As", "As", "Al", "Al", "Al", "Al", "Al", "As", "As", "As", "As", "As", "Al", "Al", "Al", "Al", "Al", "As", "As", "As", "As", "As", "In", "In", "In", "In", "In", "As", "In", "In", "In", "In", "In", "In", "In", "In", "In", "In", "In", "In", "In", "In", "In", "In", "In", "In", "In", "In", "In", "In", "In", "In", "In", "In", "In"], "cartesian_positions_angstrom": [[-6.477, 4.289, -15.524], [0.066, 9.951, -15.662], [-0.288, 5.856, -15.42], [-2.367, 8.16, -15.071], [-0.889, 2.699, -15.379], [-5.629, 7.233, -15.656], [-3.239, 5.021, -15.597], [2.263, 7.706, -14.983], [-0.042, 8.008, -13.039], [0.573, 4.038, -13.06], [-4.555, 4.022, -13.06], [-7.722, 3.979, -12.894], [-4.416, 8.034, -12.971], [0.018, 5.996, -11.354], [-0.013, 10.056, -11.404], [0.02, 2.06, -11.376], [-4.029, 6.0, -11.377], [-4.011, 9.998, -11.291], [-2.009, 2.042, -9.994], [-2.011, 5.986, -9.98], [1.993, 6.057, -9.907], [-1.98, 9.989, -9.926], [-6.017, 6.022, -9.93], [2.004, 8.075, -8.533], [-2.014, 4.009, -8.531], [-2.0, 7.985, -8.529], [2.009, 4.023, -8.516], [-6.024, 3.996, -8.532], [-4.01, 8.024, -7.097], [0.002, 8.027, -7.097], [-0.002, 4.013, -7.101], [-4.021, 4.011, -7.101], [4.014, 8.033, -7.102], [-0.002, 10.033, -5.68], [-4.014, 6.016, -5.68], [-4.014, 10.037, -5.685], [0.0, 2.008, -5.68], [0.002, 6.019, -5.681], [2.007, 6.021, -4.257], [-2.007, 2.007, -4.257], [-2.007, 6.021, -4.257], [-2.007, 10.034, -4.257], [-6.021, 6.021, -4.257], [2.007, 8.028, -2.838], [-2.007, 4.014, -2.838], [-2.007, 8.028, -2.838], [-6.021, 4.014, -2.838], [2.007, 4.014, -2.838], [-4.014, 8.028, -1.419], [4.014, 8.028, -1.419], [0.0, 4.014, -1.419], [0.0, 8.028, -1.419], [-4.014, 4.014, -1.419], [-4.014, 10.034, 0.0], [0.0, 2.007, 0.0], [0.0, 6.021, 0.0], [-4.014, 2.007, 0.0], [-4.014, 6.021, 0.0], [-2.007, 6.021, 1.419], [-2.007, 10.034, 1.419], [-6.021, 6.021, 1.419], [2.007, 6.021, 1.419], [-2.007, 2.007, 1.419], [-2.007, 8.028, 2.838], [-6.021, 4.014, 2.838], [2.007, 4.014, 2.838], [2.007, 8.028, 2.838], [-2.007, 4.014, 2.838], [0.0, 4.014, 4.257], [0.0, 8.028, 4.257], [-4.014, 4.014, 4.257], [-4.014, 8.028, 4.257], [0.0, 0.0, 4.257], [0.003, 6.021, 5.681], [-4.015, 2.006, 5.684], [-4.02, 6.018, 5.679], [-4.006, 10.034, 5.678], [-0.002, 2.007, 5.682], [-6.026, 6.021, 7.102], [2.016, 6.02, 7.094], [-2.005, 10.042, 7.107], [-2.01, 6.019, 7.091], [-2.009, 2.001, 7.106], [-6.011, 8.03, 8.521], [-6.045, 4.022, 8.546], [-1.993, 8.025, 8.518], [-2.022, 4.015, 8.521], [2.025, 8.014, 8.539], [-0.005, 4.002, 9.919], [-4.034, 4.041, 9.947], [0.016, 8.006, 9.941], [-4.02, 12.033, 10.002], [-3.994, 8.042, 9.934], [-0.003, 10.034, 11.299], [0.006, 2.03, 11.377], [0.003, 5.981, 11.346], [-4.005, 6.065, 11.363], [-4.009, 10.005, 11.411], [-2.036, 2.2, 12.985], [-1.986, 5.995, 13.037], [-1.958, 9.88, 13.032], [1.984, 5.791, 13.045], [-6.015, 6.221, 13.042], [-5.712, 4.04, 14.621], [-1.317, 7.953, 15.109], [1.876, 8.047, 14.874], [1.663, 4.013, 15.357], [-2.992, 4.085, 15.03], [-3.714, 11.824, 16.526], [-3.757, 8.746, 16.664], [-0.75, 2.792, 16.66], [-5.133, 5.781, 16.969], [0.829, 6.294, 17.15], [0.245, 9.734, 16.965], [-2.148, 5.975, 17.331], [-4.706, 3.487, 19.17], [-1.202, 8.129, 19.599], [-1.592, 4.03, 19.576], [-7.193, 5.89, 19.218], [-3.642, 10.352, 19.29], [-4.175, 7.189, 19.761], [1.976, 8.501, 19.275], [1.434, 5.119, 19.908], [0.391, 9.878, 21.731], [-0.687, 6.138, 22.075], [-0.384, 2.659, 22.034], [-6.636, 4.013, 21.69], [-2.626, 8.651, 22.588], [-3.646, 5.064, 21.869], [2.409, 7.329, 22.176], [-5.637, 8.239, 22.777]]}, "structure_relaxed_in_r2scan": {"lattice_angstrom": [[4.014, 8.028, 0.0], [-8.028, 4.014, 0.0], [0.354, -1.418, 40.341]], "species": ["In", "In", "In", "In", "In", "In", "In", "In", "In", "In", "In", "In", "In", "As", "As", "As", "As", "As", "Al", "Al", "Al", "Al", "Al", "As", "As", "As", "As", "As", "Al", "Al", "Al", "Al", "Al", "As", "As", "As", "As", "As", "Al", "Al", "Al", "Al", "Al", "As", "As", "As", "As", "As", "Al", "Al", "Al", "Al", "Al", "As", "As", "As", "As", "As", "Al", "Al", "Al", "Al", "Al", "As", "As", "As", "As", "As", "Al", "Al", "Al", "Al", "Al", "As", "As", "As", "As", "As", "Al", "Al", "Al", "Al", "Al", "As", "As", "As", "As", "As", "Al", "Al", "Al", "Al", "Al", "As", "As", "As", "As", "As", "In", "In", "In", "In", "In", "As", "In", "In", "In", "In", "In", "In", "In", "In", "In", "In", "In", "In", "In", "In", "In", "In", "In", "In", "In", "In", "In", "In", "In", "In", "In", "In", "In"], "cartesian_positions_angstrom": [[-6.472, 4.217, -15.517], [0.007, 10.074, -15.658], [-0.316, 5.884, -15.382], [-2.352, 8.246, -15.119], [-0.894, 2.716, -15.41], [-5.666, 7.192, -15.674], [-3.24, 5.071, -15.714], [2.258, 7.765, -15.019], [-0.005, 7.998, -13.007], [0.61, 4.07, -13.047], [-4.607, 3.998, -13.024], [-7.761, 3.974, -12.869], [-4.361, 8.049, -13.001], [0.021, 5.993, -11.318], [-0.001, 10.046, -11.374], [0.019, 2.08, -11.374], [-4.015, 5.998, -11.391], [-4.016, 9.986, -11.265], [-1.998, 2.043, -9.974], [-2.013, 5.981, -9.964], [1.994, 6.054, -9.886], [-1.975, 9.982, -9.917], [-6.008, 6.023, -9.946], [2.013, 8.076, -8.517], [-2.012, 4.009, -8.511], [-2.001, 7.98, -8.515], [2.013, 4.012, -8.508], [-6.018, 4.0, -8.532], [-4.011, 8.023, -7.091], [0.005, 8.026, -7.095], [0.004, 4.01, -7.096], [-4.022, 4.009, -7.097], [4.023, 8.033, -7.1], [-0.003, 10.032, -5.676], [-4.014, 6.015, -5.675], [-4.012, 10.037, -5.681], [0.002, 2.006, -5.675], [0.004, 6.019, -5.678], [2.007, 6.021, -4.257], [-2.007, 2.007, -4.257], [-2.007, 6.021, -4.257], [-2.007, 10.034, -4.257], [-6.021, 6.021, -4.257], [2.007, 8.028, -2.838], [-2.007, 4.014, -2.838], [-2.007, 8.028, -2.838], [-6.021, 4.014, -2.838], [2.007, 4.014, -2.838], [-4.014, 8.028, -1.419], [4.014, 8.028, -1.419], [0.0, 4.014, -1.419], [0.0, 8.028, -1.419], [-4.014, 4.014, -1.419], [-4.014, 10.034, 0.0], [0.0, 2.007, 0.0], [0.0, 6.021, 0.0], [-4.014, 2.007, 0.0], [-4.014, 6.021, 0.0], [-2.007, 6.021, 1.419], [-2.007, 10.034, 1.419], [-6.021, 6.021, 1.419], [2.007, 6.021, 1.419], [-2.007, 2.007, 1.419], [-2.007, 8.028, 2.838], [-6.021, 4.014, 2.838], [2.007, 4.014, 2.838], [2.007, 8.028, 2.838], [-2.007, 4.014, 2.838], [0.0, 4.014, 4.257], [0.0, 8.028, 4.257], [-4.014, 4.014, 4.257], [-4.014, 8.028, 4.257], [0.0, 0.0, 4.257], [0.001, 6.022, 5.672], [-4.013, 2.007, 5.673], [-4.018, 6.019, 5.671], [-4.008, 10.036, 5.671], [-0.002, 2.009, 5.674], [-6.024, 6.024, 7.09], [2.012, 6.023, 7.084], [-2.003, 10.045, 7.093], [-2.01, 6.022, 7.083], [-2.009, 2.005, 7.092], [-6.016, 8.033, 8.498], [-6.032, 4.025, 8.521], [-1.998, 8.032, 8.492], [-2.029, 4.016, 8.501], [2.029, 8.022, 8.51], [-0.012, 4.0, 9.892], [-4.03, 4.044, 9.943], [0.014, 8.025, 9.905], [-4.01, 12.043, 9.966], [-4.001, 8.051, 9.91], [-0.006, 10.032, 11.282], [0.0, 2.029, 11.342], [0.001, 5.995, 11.282], [-3.998, 6.081, 11.328], [-3.987, 10.023, 11.366], [-2.031, 2.112, 12.979], [-1.965, 6.077, 12.993], [-1.959, 9.862, 13.026], [1.987, 5.921, 12.967], [-6.013, 6.194, 12.999], [-5.63, 4.063, 14.572], [-1.373, 7.939, 15.154], [1.789, 8.02, 14.948], [1.695, 4.085, 15.233], [-2.881, 4.149, 14.975], [-3.676, 11.887, 16.446], [-3.775, 8.817, 16.657], [-0.697, 2.943, 16.703], [-5.132, 5.842, 16.917], [0.801, 6.203, 17.181], [0.289, 9.801, 16.984], [-2.193, 5.994, 17.481], [-4.752, 3.48, 19.19], [-1.282, 8.081, 19.684], [-1.572, 3.794, 19.668], [-7.162, 5.699, 19.207], [-3.712, 10.36, 19.286], [-4.356, 7.296, 19.938], [1.91, 8.474, 19.327], [1.296, 5.265, 20.104], [0.424, 9.888, 21.784], [-0.801, 6.066, 22.22], [-0.092, 2.515, 22.111], [-6.579, 3.785, 21.778], [-2.572, 8.629, 22.715], [-3.72, 5.082, 21.901], [2.411, 7.354, 22.346], [-5.636, 8.278, 22.969]]}}], "notes_on_the_results": {"notes": ["in cells 1, 2, 3 and 4 the two interfaces together are rich in the semiconductor's anions, as the search could choose among a face's endings and add atoms; a real contact with fewer to draw on could have another barrier", "in 1 of its 4 cells the two crystals have mixed, so the interface isn't abrupt: the barrier there is that of the mixed layer found, and not of the contact's own crystal and face, and the interface energy includes the heat of that reaction, as far as this thin cell and short search let it go", "the search could add or remove atoms at the chemical potentials given, as if from a reservoir, and the interface energy includes what that gained; had the two crystals been their only source, with pure elements left over, the same cells would give 0.72 J/m², or less if those elements reacted in turn", "in cell 3 the thin contact has sheared, changed its structure or lost its order, as most atoms in its middle have left its crystal's sites, and the interface energy includes what that gained", "the learned potential has this contact's own cell up to 4% from r²SCAN's, so its choice of cells, and the strain energy that the interface energy rests on, are less sure"]}, "run_times": ["structure search with the learned potential PET-MAD, 6 runs (83 to 151 atoms): 405 to 710 s each on 16 vCPUs (AMD EPYC).", "r²SCAN relaxation in our DFT code, 4 runs (83 to 151 atoms): 99 to 254 s each on 16 vCPUs (AMD EPYC).", "r²SCAN single point in our DFT code (83 atoms): 481 s on 16 vCPUs (Intel Xeon).", "r²SCAN single point in our DFT code, 3 runs (83 to 151 atoms): 156 to 245 s each on 16 vCPUs (AMD EPYC)."]}